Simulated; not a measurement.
{"formula": "Gd2RuPt", "space_group": "P4/mmm", "property": "Bader charges", "method": {"name": "r²SCAN, with Bader's analysis of the density", "program": "our DFT code", "known_error": "In our tests on over 100 crystals, our DFT code's and VASP's mean charges of an element differed by 0.01 e in the median, and by about 0.3 e at most, in perchlorates, where our DFT code's match a calculation with all the electrons."}, "notes": ["A Bader charge is not an oxidation state: in a salt it's usually smaller, and in an alloy it also counts how the atoms share the space.", "Our own script averages the atoms' charges, and gives any maximum of the density on a bond between two like atoms of a non-metal or metalloid to those atoms.", "Electrons between the atoms, as in an electride, count as an atom's unless the density has a maximum there.", "The values leave out spin–orbit coupling.", "The remaining notes are on the crystal's structure and ground state.", "r²SCAN can give a metal moments that are too large, or that the real one lacks, and can choose the wrong order."], "caution": "The crystal's structure or ground state is in some doubt; see the notes after the results.", "structure": {"cell": {"a": 3.477, "c": 6.889}, "sites": [["Gd", "2g", 0, 0, 0.244], ["Ru", "1c", 0.5, 0.5, 0], ["Pt", "1d", 0.5, 0.5, 0.5]], "relaxed_in": "r²SCAN", "starting_structure": "a calculated one from the Open Quantum Materials Database"}, "values": {"mean_charges_e": {"Gd": 1.45, "Ru": -1.4, "Pt": -1.5}, "mean_basin_volumes_Å3": {"Gd": 16.4, "Ru": 24.3, "Pt": 26.1}}, "ground_state": {"method": "r²SCAN", "program": "our DFT code", "energy_above_hull_meV_per_atom": 9, "magnetic_order": "ferrimagnetic"}, "notes_on_the_results": {"notes": ["The remaining notes are on the crystal's structure and ground state.", "Learned potentials relaxed some other structures of this formula and put them higher, and DFT didn't calculate them, so one may still be lower."]}, "run_times": {"this_property": ["Our DFT code, r²SCAN single point with Bader charges (4 atoms, 2,560 k-points, spin-polarised): 3.0 min on 4 vCPUs (Intel Xeon)."]}}